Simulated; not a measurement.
{"formula": "ScIn3F6", "space_group": "I4/m", "property": "refractive index and optical absorption", "method": {"name": "r²SCAN by independent particles, moved to HSE06's gap, without excitons, local fields, phonons or spin–orbit coupling", "program": "dft", "known_error": "In our tests on 54 crystals with direct gaps over 1.2 eV, it missed the refractive index measured below the gap by 3% on average, while Abbe numbers were about a quarter too high, and absorption near the edge was often only half the measured."}, "notes": ["The onsets share the error of HSE06's gap. In our tests on 31 oxides and halides of Zn, Cd, Ga, In, Ge, Sn or Sb, HSE06's gap was nearly always narrower than the measured one, by 0.55 eV on average.", "Coordinates of k are in the reciprocal axes of the conventional cell.", "The remaining notes are on the crystal's structure and ground state.", "The gap of a halide in r²SCAN is typically 25 to 35% too narrow, by our tests."], "structure": {"cell": {"a": 6.32, "c": 9.239}, "sites": [["Sc", "2a", 0, 0, 0], ["In", "2b", 0, 0, 0.5], ["In", "4d", 0, 0.5, 0.25], ["F", "4e", 0, 0, 0.2183], ["F", "8h", 0.1264, 0.2941, 0]], "relaxed_in": "r²SCAN", "starting_structure": "a calculated one from the Open Quantum Materials Database"}, "values": {"refractive_index_at_long_wavelengths": 1.96, "electronic_permittivity": 3.86, "refractive_index_at_589_nm": 2.07, "refractive_index_at_589_nm_by_polarisation": {"across c": 2.08, "along c": 2.05}, "birefringence_at_long_wavelengths": 0.017, "birefringence_at_589_nm": 0.024, "abbe_number": 12, "onset_of_direct_absorption_at_1_per_μm_eV": 3.46, "onset_above_band_gap_eV": 0.78, "onset_of_direct_absorption_at_10_per_μm_eV": 3.91, "direct_absorption_at_589_nm_per_μm": 0, "efficiency_of_an_ideal_solar_cell_0.5_μm_thick_by_direct_absorption_percent": 1.0}, "ground_state": {"method": "r²SCAN", "program": "dft", "energy_above_hull_meV_per_atom": 119, "magnetic_order": "none"}, "notes_on_the_results": {"notes": ["Every transition is moved up by 0.63 eV, which makes the least direct gap 3.46 eV, as in HSE06. The band gap in HSE06 is 2.69 eV, and without phonons nothing is absorbed between the two.", "The transition across r²SCAN's least direct gap, at the zone-boundary point k = (0.5, 0.5, 0.5), is allowed: its Kane energy 2|p|²/m is 1.02 eV, as a mean over polarisations (0.00 across c and 3.0 along c).", "Some polarisation reaches 1 per μm at 3.46 eV, and at 3.63 eV all of them do, a spread of 0.17 eV. By axis, it is first reached at 3.63 eV across c and 3.46 eV along c.", "Up to 10 eV, the mean ε₂, smoothed by 0.1 eV, has peaks of 6.8 at 4.8 eV and 3.9 at 9.2 eV.", "Sunlight (AM1.5G) offers 4.1 mA/cm² above the band gap of 2.69 eV, of which a film 500 nm thick on a mirror, with no reflection at its front, absorbs 0.5 by direct transitions. With only the radiative loss of a perfect absorber with that gap, a film's efficiency would be 1.0%. With so indirect a gap a real film also absorbs with a phonon's help, as silicon does, and could be far more efficient."]}, "run_times": {"this_property": ["HSE06 single point (10 atoms, 4×4×4 k-mesh): 11 s on 16 vCPUs (AMD EPYC).", "r²SCAN single point with independent-particle optics (10 atoms, 5×5×5 k-mesh, 88 bands, k·p interpolation between the k-points): 30 s on 4 vCPUs (AMD EPYC).", "r²SCAN single point with independent-particle optics (10 atoms, 5×5×5 k-mesh, 1 k-point for the optics, 24 empty bands): 12 s on 4 vCPUs (AMD EPYC).", "Together these used 5.7 vCPU-minutes."]}}